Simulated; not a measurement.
{"formula": "C10H19N2O4P", "space_group": "P2_1", "property": "Bader charges", "method": {"name": "r²SCAN+rVV10, with Bader's analysis of the density", "program": "our DFT code", "known_error": "In our tests on over 100 crystals, our DFT code's and VASP's mean charges of an element differed by 0.01 e in the median, and by about 0.3 e at most, in perchlorates, where our DFT code's match a calculation with all the electrons."}, "notes": ["Sites are numbered by element in the order of the structure's list, and are given only where an element's atoms differ by 0.05 e or more.", "A Bader charge is not an oxidation state: in a salt it's usually smaller, and in an alloy it also counts how the atoms share the space.", "Our own script averages the atoms' charges, and gives any maximum of the density on a bond between two like atoms of a non-metal or metalloid to those atoms.", "The remaining notes are on the crystal's structure and ground state.", "In a crystal of molecules, the gap in r²SCAN+rVV10 was typically 35 to 45% narrower than by G₀W₀ in our tests."], "structure": {"cell": {"a": 10.233, "b": 5.968, "c": 10.627, "beta": 103.05}, "sites": [["C", "2a", 0.0003, 0, 0.3547], ["C", "2a", 0.044, 0.2244, 0.31], ["C", "2a", 0.0526, 0.2119, 0.1673], ["C", "2a", 0.0942, 0.4357, 0.1227], ["C", "2a", 0.1766, 0.2994, 0.3957], ["C", "2a", 0.324, 0.7939, 0.6506], ["C", "2a", 0.3915, 0.5702, 0.6931], ["C", "2a", 0.4636, 0.8615, 0.1218], ["C", "2a", 0.4733, 0.5848, 0.8335], ["C", "2a", 0.4772, 0.4921, 0.6017], ["H", "2a", 0.0124, 0.5138, 0.5463], ["H", "2a", 0.033, 0.8504, 0.6866], ["H", "2a", 0.0474, 0.6726, 0.8918], ["H", "2a", 0.0941, 0.4426, 0.707], ["H", "2a", 0.0756, 0.8708, 0.3528], ["H", "2a", 0.1299, 0.8891, 0.1408], ["H", "2a", 0.1723, 0.298, 0.4973], ["H", "2a", 0.2037, 0.4687, 0.3715], ["H", "2a", 0.2366, 0.1514, 0.9359], ["H", "2a", 0.2563, 0.1853, 0.3843], ["H", "2a", 0.2561, 0.7787, 0.5555], ["H", "2a", 0.2666, 0.8542, 0.7189], ["H", "2a", 0.3144, 0.4437, 0.6951], ["H", "2a", 0.3984, 0.9223, 0.6439], ["H", "2a", 0.4042, 0.6257, 0.8957], ["H", "2a", 0.4367, 0.4071, 0.1439], ["H", "2a", 0.4172, 0.4792, 0.5032], ["H", "2a", 0.4427, 0.1121, 0.3987], ["H", "2a", 0.4776, 0.8281, 0.3711], ["P", "2a", 0.267, 0.1491, 0.0705], ["O", "2a", 0.0385, 0.6125, 0.1337], ["O", "2a", 0.2003, 0.4202, 0.0722], ["O", "2a", 0.3339, 0.8781, 0.0708], ["O", "2a", 0.4761, 0.1843, 0.8676], ["N", "2a", 0.1522, 0.0556, 0.143], ["N", "2a", 0.4153, 0.2406, 0.1466]], "relaxed_in": "r²SCAN+rVV10", "starting_structure": "a measured one from the Crystallography Open Database"}, "values": {"mean_charges_e": {"C": 0.42, "H": 0.04, "P": 3.5, "O": -1.29, "N": -1.62}, "charges_of_unlike_sites_e": {"C1": -0.02, "C2": 0.07, "C3": 0.39, "C4": 1.68, "C5": -0.03, "C6": -0.02, "C7": 0.07, "C8": 1.68, "C9": 0.39, "C10": -0.02, "H1": 0.01, "H2": 0.01, "H3": 0.07, "H4": 0.01, "H5": 0.01, "H6": 0.5, "H7": 0.01, "H8": 0.0, "H9": -0.54, "H10": 0.02, "H11": 0.01, "H12": 0.01, "H13": 0.01, "H14": 0.02, "H15": 0.07, "H16": 0.5, "H17": 0.01, "H18": 0.01, "H19": 0.0, "O1": -1.25, "O2": -1.33, "O3": -1.33, "O4": -1.25}, "mean_basin_volumes_Å3": {"C": 7.6, "H": 6.8, "P": 3.8, "O": 16.3, "N": 14.2}}, "ground_state": {"method": "r²SCAN+rVV10", "program": "our DFT code", "energy_above_hull_meV_per_atom": 173, "magnetic_order": "none"}, "notes_on_the_results": {"notes": ["The basins leave out 4% of the cell, where the density is under 0.001 electrons per bohr³.", "The remaining notes are on the crystal's structure and ground state.", "Its volume ends 8% smaller than in the measured structure from which it began. The calculation leaves out thermal and zero-point expansion."]}, "run_times": {"this_property": ["Our DFT code, r²SCAN+rVV10 single point with Bader charges (72 atoms, 72 k-points): 50 s on 16 vCPUs (AMD EPYC)."]}}